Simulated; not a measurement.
{"formula": "CdIn2GeAs4", "space_group": "I-42m", "property": "orbital make-up of the electronic states", "method": {"name": "r²SCAN+rVV10, with Löwdin's projections of the states", "program": "our DFT code", "known_error": "In our tests on 61 crystals, our DFT code and VASP agreed within 0.05 eV on a centre and 1 point on a share nine times in ten, but another choice of orbitals often changes a share by 10 to 60% of itself, and typically moves a centre by 0.1 eV, or by 0.3 for an early metal's d and 0.7 for a metal's p."}, "notes": ["Our DFT code projects the states on free atoms' orbitals, made orthogonal by Löwdin's method, and our own script averages over energy, so counts and shares are approximate.", "A shell's centre is the mean energy of the middle 80% of its filled states, over all its element's atoms, and its marks are the means around their 10% and 90% points. Its count includes its share of the bonds, so a formally empty shell has one too.", "In our tests against measurement (in arXiv:1505.05245 and arXiv:2007.11150), r²SCAN put the d states of Zn and Cd 1.6 to 3.2 eV too high.", "Energies are from the valence-band top, and states are counted down to −17 eV. A shell may have gaps between its marks, so its centre is a mean and needn't be a level. Weight in a distant band can pull a mark far out, and the centre too.", "The shares of the highest filled and the lowest empty state are means over any states that are degenerate with them. Those within 0.3 eV can differ, since a flatter band nearby can outweigh that state.", "The rest of the states lies in shells that aren't named, such as most elements' outer s, or in no orbital, as between the atoms. Most metals' empty p shells aren't projected on, so their neighbours' counts and shares take in part of that weight.", "These states are calculated without spin–orbit coupling, which would split In 5p."], "caution": "Some of these results are doubtful; see the notes after them.", "values": {"filled_shells": {"Cd 4d": {"electrons_per_atom": 10.0, "centre_eV": -8.5, "lower_mark_eV": -8.8, "upper_mark_eV": -8.3}, "In 5s": {"electrons_per_atom": 1.1, "centre_eV": -6.11, "lower_mark_eV": -11.4, "upper_mark_eV": -3.3}, "In 5p": {"electrons_per_atom": 1.7, "centre_eV": null, "lower_mark_eV": null, "upper_mark_eV": -1.2}, "Ge 4s": {"electrons_per_atom": 1.3, "centre_eV": -9.45, "lower_mark_eV": -12.5, "upper_mark_eV": -6.1}, "Ge 4p": {"electrons_per_atom": 2.4, "centre_eV": null, "lower_mark_eV": null, "upper_mark_eV": -2.0}, "As 4s": {"electrons_per_atom": 1.6, "centre_eV": -10.79, "lower_mark_eV": -12.6, "upper_mark_eV": -5.8}, "As 4p": {"electrons_per_atom": 3.8, "centre_eV": -2.68, "lower_mark_eV": -6.2, "upper_mark_eV": -0.8}}, "shares_within_0.3_eV_of_the_valence_band_top_percent": {"As 4p": 87, "In 5p": 6, "Ge 4p": 2, "Cd 4d": 1, "As 4s": 1, "the rest": 4}, "shares_within_0.3_eV_of_the_conduction_band_bottom_percent": {"As 4s": 29, "In 5s": 24, "As 4p": 17, "Ge 4s": 12, "In 5p": 1, "the rest": 16}, "shares_of_the_highest_filled_state_percent": {"As 4p": 89, "In 5p": 5, "Cd 4d": 2, "As 4s": 1, "Ge 4p": 1, "the rest": 3}, "shares_of_the_lowest_empty_state_percent": {"As 4s": 35, "In 5s": 28, "Ge 4s": 13, "As 4p": 6, "the rest": 18}}, "structure": {"cell": {"a": 6.022, "c": 11.698}, "sites": [["Cd", "2a", 0, 0, 0], ["In", "4d", 0, 0.5, 0.25], ["Ge", "2b", 0, 0, 0.5], ["As", "8i", 0.235, 0.235, 0.3812]], "relaxed_in": "r²SCAN+rVV10", "starting_structure": "a calculated one from the Alexandria database"}, "ground_state": {"method": "r²SCAN+rVV10", "program": "our DFT code", "energy_above_hull_meV_per_atom": 6, "magnetic_order": "none"}, "notes_on_the_results": {"notes": ["Part of In 5p lies far down, among the s bands, which pull its lower mark down to −11.4 eV, and can pull its centre too, which comes out at −4.43 eV, so neither is given as a value.", "Part of Ge 4p lies far down, among the s bands, which pull its lower mark down to −11.0 eV, and can pull its centre too, which comes out at −4.72 eV, so neither is given as a value.", "At the conduction-band bottom the band is so light that few k-points lie near it, so the shares within 0.3 eV of it may be off by 10 points.", "The remaining notes are on the crystal's structure and ground state.", "In r²SCAN+rVV10, a gap as narrow as this crystal's is often half the real one, or less."]}, "run_times": {"this_property": ["Our DFT code, r²SCAN+rVV10 single point with density of states (8 atoms, 6×6×6 k-mesh, 11×11×11 k-mesh for the density of states): 16 s on 16 vCPUs (AMD EPYC)."]}}